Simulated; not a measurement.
{"formula": "MgAu6Al5", "space_group": "Cmmm", "property": "optical response and colour of a metal", "method": {"name": "r²SCAN", "program": "dft", "known_error": "In our tests on 21 metals, its reflectance near 633 nm missed the measured one by 4 percentage points in the median, but by 19 to 28 in copper, TiN and AuAl₂, and in an earlier test by 38 in VN."}, "notes": ["The spectrum is that of independent particles, without local fields or spin–orbit coupling. The free electrons' damping isn't calculated, but taken as 0.1 eV. The transitions between bands are smeared by 0.1 eV, and their lifetimes, which would smooth peaks and dips, are left out.", "A reflectance is a flat surface's at normal incidence, and the colour is that of its mirror reflection in daylight. They and ε are means over polarisations. The film is free-standing and has that mean ε, and the sunlight is AM1.5G. The sphere is far smaller than the wavelength, and a value for a range is a mean over photon energy.", "r²SCAN puts the filled d bands of Au too high, so any transitions from them begin too low, in a true metal by some tenths of an eV.", "The lowest plasmon is taken as the first energy at which ε₁ rises through zero with an ε₂ under 2, or under 5 if that zero is sharp. The strongest peak of energy loss can lie far higher. Over 8 eV ε₁ often grazes zero, so the plasmon can be many eV wide, and another zero could have counted. Its energy hasn't been tested against measurement."], "values": {"unscreened_plasma_energy_of_free_electrons_eV": 7.65, "least_unscreened_plasma_energy_over_polarisations_eV": 7.49, "polarisation_of_plasmon_and_onset": "none, as they are those of the mean ε", "lowest_plasmon_eV": 15.9, "interband_onset_eV": null, "reflectance_percent": {"450 nm": 84, "550 nm": 82, "633 nm": 83, "650 nm": 82}, "permittivity_at_633_nm": {"ε1": -31, "ε2": 21}, "interband_ε2": {"0.5 eV": 74, "0.75 eV": 55, "1 eV": 56, "1.25 eV": 47, "1.5 eV": 39, "2 eV": 20, "3 eV": 5.2, "5 eV": 2.8}, "plasmonic_quality_−ε1/ε2_at_633_nm": 1.4, "colour_CIELAB": {"L*": 93, "a*": 0, "b*": -1, "C*": 1}, "sunlight_absorbed_by_an_opaque_piece_percent": 16, "daylight_through_a_10_nm_film_percent": 16, "width_of_hyperbolic_range_eV": 0.0, "absorption_of_a_small_sphere_in_water_um2_per_um3": {"400 to 700 nm": 7.1, "700 to 1350 nm": 1.8}, "mean_interband_ε2_from_800_to_2500_nm": 52}, "structure": {"cell": {"a": 4.462, "b": 13.441, "c": 6.516}, "sites": [["Mg", "2a", 0, 0, 0], ["Au", "4l", 0, 0.5, 0.2646], ["Au", "8n", 0, 0.1711, 0.2489], ["Al", "2d", 0, 0, 0.5], ["Al", "4i", 0, 0.3383, 0], ["Al", "4j", 0, 0.3333, 0.5]], "relaxed_in": "r²SCAN", "starting_structure": "a calculated one from the Alexandria database"}, "ground_state": {"method": "r²SCAN", "program": "dft", "energy_above_hull_meV_per_atom": 125, "magnetic_order": "none"}, "notes_on_the_results": {"notes": ["The free electrons' plasma energy is 7.65 eV (7.7 along a, 7.5 along b and 7.7 along c). The mean ε₁ first rises through zero at 6.42 eV, but with an ε₂ of 3.5 that is too damped to count as a plasmon. With such a loss a zero counts only if its width is under a fifth of its energy, and this one's width is more than that energy. The lowest zero that is sharp, or has little loss, is the plasmon at 15.90 eV.", "The mean ε₂ of the transitions between bands is already over 1 at 0.3 eV, the lowest energy that is looked at, so no onset is given. A clear window, in which it stays under 1 just above the plasmon, is looked for only where the plasmon lies under 5 eV.", "At 633 nm, depending on the polarisation, it reflects 81% along a, 82% along b and 85% along c, a contrast of 3 points by the unrounded values.", "Between 0.5 and 5 eV, a small sphere of it in water absorbs with its most prominent peak at 4.32 eV, where its cross-section for each volume is 184 μm² per μm³ and ε is −3.6 + 2.5i. The sphere's plasmon needs ε₁ near −3.5 and a small ε₂.", "From 6.34 eV to 6.47 eV, ε₁ is negative for one polarisation and positive for another. But to count as hyperbolic it has to be larger in size than ε₂ in both, and no such range is 0.05 eV wide. Within that stretch it comes nearest at 6.41 eV, where ε is −0.01 + 3.5i along a, −0.05 + 3.5i along b and 0.04 + 3.4i along c."]}, "run_times": {"this_property": ["r²SCAN single point with independent-particle optics (12 atoms, 320 k-points, 80-point k-mesh for the optics, 131 bands, k·p interpolation between the k-points): 67 s on 4 vCPUs (AMD EPYC)."]}}